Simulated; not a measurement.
{"formula": "NaPtO3", "space_group": "R-3", "property": "magnetic ground state among collinear orders", "method": {"name": "r²SCAN", "program": "dft", "known_error": "On oxides and halides that come out as metals without a U in our tests, it told rightly whether a magnet has a net moment or is an antiferromagnet in 25 of 44, and gave moments to 32 of 38 that have no magnetic order. Its competing phases and elements may have used any of our builds. Put on one zero, their energies agreed within 0.13 meV per atom in nine of ten, but about one magnetic run in fifty ended in another state."}, "notes": ["The moments are spins alone, and a site's is that within a sphere whose radius is about 0.4 of its atom's shortest bond.", "The values with spin–orbit coupling rest on a further run, with no atom moved and the spins started along c. All the others leave it out.", "Without a U, r²SCAN can turn an insulating oxide or halide with moments into a metal.", "The magnetic orders were compared without spin–orbit coupling, which is strong on Pt, and can change which is lowest.", "r²SCAN can give a metal moments that are too large, or that the real one lacks, and can choose the wrong order."], "caution": "Some of these results are doubtful; see the notes after them.", "values": {"magnetic_order": "ferromagnetic", "kind_of_order_is_decided_in_this_method": false, "net_moment_μB_per_formula_unit": 1.0, "magnetisation_T": 0.19, "site_moments_μB": {"Pt": 0.32, "O": 0.18}, "spin_polarisation_at_fermi_level_percent": null, "whole_band_gap_of_the_insulating_spin_eV": 2.42, "with_spin_orbit": {"sizes_of_spin_moments_μB": {"Pt": 0.3, "O": 0.16}, "net_spin_moment_μB_per_formula_unit": 0.92}, "without_it_on_the_same_k_points": {"sizes_of_spin_moments_μB": {"Pt": 0.32, "O": 0.18}, "net_spin_moment_μB_per_formula_unit": 1.0}, "list_of_orders": [{"order": "parallel spins", "energy_meV_per_magnetic_atom": 0}, {"order": "spins opposed in none of the Pt–Pt pairs at 3.05 Å and all at 5.12 Å", "energy_meV_per_magnetic_atom": 0.9}, {"order": "spins opposed in 1/3 of the Pt–Pt pairs at 3.05 Å and all at 5.12 Å", "energy_meV_per_magnetic_atom": 33}, {"order": "spins opposed in 1/3 of the Pt–Pt pairs at 3.05 Å and none at 5.12 Å", "energy_meV_per_magnetic_atom": 39}]}, "structure": {"cell": {"a": 5.276, "c": 15.624}, "sites": [["Na", "6c", 0, 0, 0.1415], ["Pt", "6c", 0, 0, 0.3361], ["O", "18f", 0.0078, 0.3809, 0.9304]], "relaxed_in": "r²SCAN", "starting_structure": "a calculated one from the Open Quantum Materials Database"}, "ground_state": {"method": "r²SCAN", "program": "dft", "energy_above_hull_meV_per_atom": 40}, "notes_on_the_results": {"notes": ["By their coarse meshes of k-points, the list's energies can be several meV off.", "The magnetic order is undecided, since the lowest states are too close to rank with confidence. One of them has opposed spins and no net moment, and the values are for another.", "This is the lowest state found from ten collinear starts. The list's distances and energies, per Pt, are from rougher runs with fewer k-points, on the structure relaxed from parallel spins. With the full k-points, and relaxed only where that promised a gain, the best other state lies 0.9 meV per Pt higher. The list leaves out the state without moments, which lies at +71.", "The Pt ions lie on a symmetry axis and, by a rough count from the net moment, may have their d level partly filled, and no run started from a Jahn–Teller distortion that alternates from ion to ion. So r²SCAN could have missed a gap that needs such a distortion, or an order of the orbitals or charges.", "It is a half-metal, with its gap in the majority spin. An edge of that gap is close to the Fermi level, so the crystal may only be near one.", "No value is given for the spin polarisation at the Fermi level, since the states vary too steeply with energy there for an average to describe them."]}}